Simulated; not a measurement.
{"formula": "GdGa2", "space_group": "P6/mmm", "property": "magnetic moments under pressure", "method": {"name": "r²SCAN, from cells of slightly less and more volume with the shape and atoms relaxed, at 0 K", "program": "dft", "known_error": "In our tests of r²SCAN on three strongly magnetic metals, the net moment's fall with pressure was within 12% of the measured one in two of them, but three times too small in YFe₂, and in 29 crystals whose d ln m/d ln V was 1 or more, another meta-GGA found no magnetic order in half, and typically differed by a factor of two in the rest."}, "notes": ["The remaining notes are on the crystal's structure and ground state.", "r²SCAN can choose the wrong magnetic order in a metal."], "caution": "The crystal's structure or ground state is in some doubt; see the notes after the results.", "structure": {"cell": {"a": 4.197, "c": 4.183}, "sites": [["Gd", "1a", 0, 0, 0], ["Ga", "2d", "1/3", "2/3", 0.5]], "relaxed_in": "r²SCAN", "starting_structure": "a measured one from the Crystallography Open Database"}, "values": {"log_moment_slope_with_log_volume": 0.03, "hydrostatic_bulk_modulus_GPa": 77.4}, "ground_state": {"method": "r²SCAN", "program": "dft", "energy_above_hull_meV_per_atom": 0, "magnetic_order": "antiferromagnetic"}, "notes_on_the_results": {"notes": ["With 2% less and more volume (steps of 0.02 in ln V), and the shape and atoms relaxed, in the same magnetic order, the pressure changes by +1.61 and −1.48 GPa, which is a bulk modulus of 77.4 GPa. Each 1% of volume changes a by 0.25% and c by 0.50%.", "The integral of the spin density's size, which is 2.48 μB per atom, changes by −0.05% when squeezed and by +0.05% when stretched, so d ln m/d ln V is 0.03.", "The remaining notes are on the crystal's structure and ground state.", "Learned potentials relaxed some other structures of this formula and put them higher, and DFT didn't calculate them, so one may still be lower."]}, "run_times": {"this_property": ["r²SCAN relaxation in a fixed cell, 6 runs (6 atoms, 720 k-points, spin-polarised): from 11 s (1 step) to 32 s (3 steps) on 16 vCPUs (AMD EPYC), summing to 2.0 min."]}}